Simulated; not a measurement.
{"series": "surface segregation, as the face changes (dopant: P; its sublattice: anion sites; crystal: GaN; cover: H)", "what_changes": "the face", "about": "These values are gathered from the members' own records, and the series may have further members that aren't given here. A pair of members is compared in the methods that have both. The methods disagree on it if two put it in opposite orders, each by more than any stated margin, and it's otherwise too close to tell if one is within that margin. Signs are counted likewise. A percentage is null where the mean size is within the margin. Agreement between methods doesn't show that they're right.", "quantities": [{"quantity": "the segregation energy from a deep layer to the lowest site in the outermost layer of the atoms that it replaces, with any cover left in place, in eV", "methods_and_checks": ["Plane-wave PAW DFT on slabs in the DFT code, with no zero-point terms. The structures were relaxed with r²SCAN+rVV10, and any other method is a single point on those. This sort of step missed our check against measurements. Against 6 measured segregation enthalpies on Si(001) and Ge(001), r²SCAN+rVV10 was off by 0.29 eV on average (53% of their mean size), and too low in 4. On the same structures the error was 0.30 eV (53%) in HSE06-D3(BJ), 0.26 eV (47%) in rev-vdW-DF2, 0.28 eV (51%) in RPBE. Of 9 differences over 0.3 eV between those cases, r²SCAN+rVV10 had the right sign in 8, and was off by 0.39 eV (72%) on average. The references are all one laboratory's, from growth that may not have reached equilibrium, and no compound was checked. RPBE has no dispersion term, so can put a state that dispersion binds, as it does a large adsorbed molecule, far too high. The methods' agreement is therefore also counted without it. "], "members": [{"member": "(000-1), with one top atom in four uncovered", "r²SCAN+rVV10": -1.99, "HSE06-D3(BJ)": -1.89, "rev-vdW-DF2": -1.87, "RPBE": -1.86, "ωB97M-V": -2.08}, {"member": "(0001), with one top atom in four uncovered", "note": "Its own record lists a doubt.", "r²SCAN+rVV10": -1.23, "HSE06-D3(BJ)": -1.16, "rev-vdW-DF2": -1.07, "RPBE": -1.02, "ωB97M-V": -1.24}, {"member": "(0001)-2×2 with N adatoms", "r²SCAN+rVV10": -2.34, "HSE06-D3(BJ)": -2.2, "rev-vdW-DF2": -2.23, "RPBE": -2.28, "ωB97M-V": -2.46}], "agreement": {"margin": 0.03, "all methods but RPBE": {"on_each_member's_sign": {"agree": 3, "disagree": 0}, "on_each_pair's_order": {"agree": 3, "disagree": 0}}, "all methods": {"on_each_member's_sign": {"agree": 3, "disagree": 0}, "on_each_pair's_order": {"agree": 3, "disagree": 0}}, "HSE06-D3(BJ) against r²SCAN+rVV10": {"on_each_member's_sign": {"agree": 3, "disagree": 0}, "on_each_pair's_order": {"agree": 3, "disagree": 0}, "mean_difference": 0.103, "mean_absolute_difference_as_percent_of_the_mean_size": 5.6, "mean_absolute_difference_in_changes_between_members_as_percent_of_their_mean_size": 6.3}, "rev-vdW-DF2 against r²SCAN+rVV10": {"on_each_member's_sign": {"agree": 3, "disagree": 0}, "on_each_pair's_order": {"agree": 3, "disagree": 0}, "mean_difference": 0.13, "mean_absolute_difference_as_percent_of_the_mean_size": 7.0, "mean_absolute_difference_in_changes_between_members_as_percent_of_their_mean_size": 4.5}, "ωB97M-V against r²SCAN+rVV10": {"on_each_member's_sign": {"agree": 3, "disagree": 0}, "on_each_pair's_order": {"agree": 3, "disagree": 0}, "mean_difference": -0.0733, "mean_absolute_difference_as_percent_of_the_mean_size": 4.0, "mean_absolute_difference_in_changes_between_members_as_percent_of_their_mean_size": 9.9}, "RPBE against r²SCAN+rVV10": {"on_each_member's_sign": {"agree": 3, "disagree": 0}, "on_each_pair's_order": {"agree": 3, "disagree": 0}, "mean_difference": 0.133, "mean_absolute_difference_as_percent_of_the_mean_size": 7.2, "mean_absolute_difference_in_changes_between_members_as_percent_of_their_mean_size": 13.5}}}, {"quantity": "the segregation energy from a deep layer to the lowest site in the second outermost layer of the atoms that it replaces, with any cover left in place, in eV", "methods_and_checks": ["Plane-wave PAW DFT on slabs in the DFT code, with no zero-point terms. The structures were relaxed with r²SCAN+rVV10, and any other method is a single point on those. This sort of step missed our check against measurements. Against 6 measured segregation enthalpies on Si(001) and Ge(001), r²SCAN+rVV10 was off by 0.29 eV on average (53% of their mean size), and too low in 4. On the same structures the error was 0.30 eV (53%) in HSE06-D3(BJ), 0.26 eV (47%) in rev-vdW-DF2, 0.28 eV (51%) in RPBE. Of 9 differences over 0.3 eV between those cases, r²SCAN+rVV10 had the right sign in 8, and was off by 0.39 eV (72%) on average. The references are all one laboratory's, from growth that may not have reached equilibrium, and no compound was checked. RPBE has no dispersion term, so can put a state that dispersion binds, as it does a large adsorbed molecule, far too high. The methods' agreement is therefore also counted without it. "], "members": [{"member": "(000-1), with one top atom in four uncovered", "r²SCAN+rVV10": -0.28, "HSE06-D3(BJ)": -0.27, "rev-vdW-DF2": -0.28, "RPBE": -0.28, "ωB97M-V": -0.3}, {"member": "(0001), with one top atom in four uncovered", "note": "Its own record lists a doubt.", "r²SCAN+rVV10": -0.28, "HSE06-D3(BJ)": -0.28, "rev-vdW-DF2": -0.26, "RPBE": -0.28, "ωB97M-V": -0.26}, {"member": "(0001)-2×2 with N adatoms", "r²SCAN+rVV10": -3.17, "HSE06-D3(BJ)": -3.19, "rev-vdW-DF2": -2.78, "RPBE": -2.71, "ωB97M-V": -3.31}], "agreement": {"margin": 0.03, "all methods but RPBE": {"on_each_member's_sign": {"agree": 3, "disagree": 0}, "on_each_pair's_order": {"agree": 2, "disagree": 0, "too_close_to_tell": 1}}, "all methods": {"on_each_member's_sign": {"agree": 3, "disagree": 0}, "on_each_pair's_order": {"agree": 2, "disagree": 0, "too_close_to_tell": 1}}, "HSE06-D3(BJ) against r²SCAN+rVV10": {"on_each_member's_sign": {"agree": 3, "disagree": 0}, "on_each_pair's_order": {"agree": 2, "disagree": 0, "too_close_to_tell": 1}, "mean_difference": -0.00333, "mean_absolute_difference_as_percent_of_the_mean_size": 0.8, "mean_absolute_difference_in_changes_between_members_as_percent_of_their_mean_size": 1.0}, "rev-vdW-DF2 against r²SCAN+rVV10": {"on_each_member's_sign": {"agree": 3, "disagree": 0}, "on_each_pair's_order": {"agree": 2, "disagree": 0, "too_close_to_tell": 1}, "mean_difference": 0.137, "mean_absolute_difference_as_percent_of_the_mean_size": 11.0, "mean_absolute_difference_in_changes_between_members_as_percent_of_their_mean_size": 13.5}, "ωB97M-V against r²SCAN+rVV10": {"on_each_member's_sign": {"agree": 3, "disagree": 0}, "on_each_pair's_order": {"agree": 2, "disagree": 0, "too_close_to_tell": 1}, "mean_difference": -0.0467, "mean_absolute_difference_as_percent_of_the_mean_size": 4.8, "mean_absolute_difference_in_changes_between_members_as_percent_of_their_mean_size": 5.5}, "RPBE against r²SCAN+rVV10": {"on_each_member's_sign": {"agree": 3, "disagree": 0}, "on_each_pair's_order": {"agree": 2, "disagree": 0, "too_close_to_tell": 1}, "mean_difference": 0.153, "mean_absolute_difference_as_percent_of_the_mean_size": 12.3, "mean_absolute_difference_in_changes_between_members_as_percent_of_their_mean_size": 15.9}}}]}